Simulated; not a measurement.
{"formula": "Ag3Zn7", "space_group": "C2/m", "property": "orbital make-up of the electronic states", "method": {"name": "r²SCAN, with Löwdin's projections of the states", "program": "our DFT code", "known_error": "In our tests on 61 crystals, our DFT code and VASP agreed within 0.05 eV on a centre and 1 point on a share nine times in ten, but another choice of orbitals often changes a share by 10 to 60% of itself, and typically moves a centre by 0.1 eV, or by 0.3 for an early metal's d and 0.7 for a metal's p."}, "notes": ["Our DFT code projects the states on free atoms' orbitals, made orthogonal by Löwdin's method, and our own script averages over energy, so counts and shares are approximate.", "A shell's centre is the mean energy of the middle 80% of its filled states, over all its element's atoms, and its marks are the means around their 10% and 90% points. Its count includes its share of the bonds, so a formally empty shell has one too.", "In our tests against measurement (in arXiv:1505.05245 and arXiv:2007.11150), r²SCAN put the d states of Zn and Cd 1.6 to 3.2 eV too high.", "Energies are from the Fermi level, and states are counted down to −12 eV, or −17 for Zn 3d. A shell may have gaps between its marks, so its centre is a mean and needn't be a level. Weight in a distant band can pull a mark far out, and the centre too.", "Densities of states are of both spins, and are converged to about 5%, except beside narrow peaks and in dips. Those at the Fermi level are averaged over about 0.1 eV, so beside a steep edge they take in its tail."], "caution": "Some of these results are doubtful; see the notes after them.", "values": {"filled_shells": {"Ag 4d": {"electrons_per_atom": 9.8, "centre_eV": -5.72, "lower_mark_eV": -7.3, "upper_mark_eV": -4.7}, "Zn 3d": {"electrons_per_atom": 10.0, "centre_eV": -8.02, "lower_mark_eV": -8.5, "upper_mark_eV": -7.3}}, "states_at_the_fermi_level_per_eV_per_atom": 0.22, "mean_states_per_eV_per_atom_in_ranges_from_the_fermi_level": {"−1.5 to 0 eV": 0.24, "−0.3 to 0 eV": 0.23, "0 to 0.3 eV": 0.25, "0 to 1.5 eV": 0.27}, "shares_at_the_fermi_level_percent": {"Ag 4d": 5, "Zn 3d": 1, "the rest": 94}, "states_at_the_fermi_level_per_eV_per_atom_of_its_element": {"Ag 4d": 0.034, "Zn 3d": 0.004}}, "structure": {"cell": {"a": 14.157, "b": 3.914, "c": 5.521, "beta": 102.55}, "sites": [["Ag", "2a", 0, 0, 0], ["Ag", "4i", 0.1963, 0, 0.604], ["Zn", "2c", 0, 0, 0.5], ["Zn", "4i", 0.2007, 0, 0.1], ["Zn", "4i", 0.3992, 0, 0.1976], ["Zn", "4i", 0.4008, 0, 0.6984]], "relaxed_in": "r²SCAN", "starting_structure": "a calculated one from the Alexandria database"}, "ground_state": {"method": "r²SCAN", "program": "our DFT code", "energy_above_hull_meV_per_atom": 39, "magnetic_order": "none"}, "notes_on_the_results": {"notes": ["Within 1.5 eV of the Fermi level the density of states, per eV and atom and averaged over about 0.1 eV, is highest (0.30) at the upper end of that range. Within 1.5 eV of the Fermi level it is lowest (0.22) at the Fermi level.", "The rest of the states lies in shells that aren't named, such as most elements' outer s, or in no orbital, as between the atoms. At the Fermi level it is so large that the named shells are a poor description. Most metals' empty p shells aren't projected on, so their neighbours' counts and shares take in part of that weight."]}, "run_times": {"this_property": ["Our DFT code, r²SCAN single point with density of states (10 atoms, 700 k-points, 3,468-point k-mesh for the density of states): 70 s on 16 vCPUs (AMD EPYC)."]}}